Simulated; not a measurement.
{"formula": "Ac2O2Se", "space_group": "P-3m1", "property": "refractive index and optical absorption", "method": {"name": "r²SCAN by independent particles, moved to HSE06's gap, without excitons, local fields, phonons or spin–orbit coupling", "program": "dft", "known_error": "In our tests on 54 crystals with direct gaps over 1.2 eV, it missed the refractive index measured below the gap by 3% on average, while Abbe numbers were about a quarter too high, and absorption near the edge was often only half the measured."}, "notes": ["The onsets share the error of HSE06's gap. In our tests on 150 semiconductors to which it gave 1 to 4 eV, HSE06 missed the measured gap by 0.3 eV on average, and was up to about 1 eV too narrow in ionic ones.", "The remaining notes are on the crystal's structure and ground state.", "The gap in r²SCAN is typically 20 to 30% too narrow, by our tests.", "With spin–orbit coupling a gap in r²SCAN is usually too narrow, so it needn't be nearer the real one than the gap without."], "caution": "Some of these results are doubtful; see the notes after them.", "values": {"refractive_index_at_long_wavelengths": 2.16, "electronic_permittivity": 4.68, "refractive_index_at_589_nm": 2.23, "refractive_index_at_589_nm_by_polarisation": {"across c": 2.22, "along c": 2.26}, "birefringence_at_long_wavelengths": 0.038, "birefringence_at_589_nm": 0.043, "abbe_number": 23, "onset_of_direct_absorption_at_1_per_μm_eV": 3.86, "onset_above_band_gap_eV": 0.54, "onset_of_direct_absorption_at_10_per_μm_eV": 4.45, "direct_absorption_at_589_nm_per_μm": 0, "efficiency_of_an_ideal_solar_cell_0.5_μm_thick_by_direct_absorption_percent": 0.7}, "structure": {"cell": {"a": 4.244, "c": 7.423}, "sites": [["Ac", "2d", "1/3", "2/3", 0.2869], ["O", "2d", "1/3", "2/3", 0.6232], ["Se", "1a", 0, 0, 0]], "relaxed_in": "r²SCAN", "starting_structure": "a guess, made by putting other elements into another crystal's structure, and relaxing or resizing it with learned potentials"}, "ground_state": {"method": "r²SCAN", "program": "dft", "energy_above_hull_meV_per_atom": 8, "magnetic_order": "none"}, "notes_on_the_results": {"notes": ["Every transition is moved up by 0.57 eV, which makes the least direct gap 3.43 eV, as in HSE06. The band gap in HSE06 is 3.33 eV, and without phonons nothing is absorbed between the two.", "The transition across r²SCAN's least direct gap, at Γ, is weak: its Kane energy 2|p|²/m is 0.90 eV, as a mean over polarisations (1.3 across c and 0.00 along c). That is summed over the 2 transitions within about 0.03 eV of the lowest. The first transition at that point whose mean Kane energy is 1 eV or more lies 0.41 eV higher.", "Direct absorption that is under 1 per μm, but can still matter in a thick piece, begins at the least direct gap of 3.43 eV.", "Some polarisation reaches 1 per μm at 3.84 eV, and at 4.27 eV all of them do, a spread of 0.43 eV. By axis, it is first reached at 4.27 eV across c and 3.84 eV along c.", "Up to 10 eV, the mean ε₂, smoothed by 0.1 eV, has peaks of 2.7 at 5.0 eV, 5.8 at 6.2 eV and 9.0 at 7.9 eV.", "Spin–orbit coupling, which is left out, narrows the least direct gap by 0.16 eV, and may move the onsets by as much.", "The remaining notes are on the crystal's structure and ground state.", "The crystal lies 8 meV per atom above another structure of this formula, one from our own calculations in space group I4/mmm."]}, "run_times": {"this_property": ["HSE06 single point with band energies (5 atoms, 81 k-points, bands at 2 k-points): 17 s on 16 vCPUs (AMD EPYC).", "r²SCAN single point with independent-particle optics, 2 runs (5 atoms, 196 k-points): 9 s (1 k-point for the optics, 35 empty bands) and 5.6 min (47 empty bands, k·p interpolation between the k-points) on 4 vCPUs (AMD EPYC).", "Together these used 27 vCPU-minutes."]}}